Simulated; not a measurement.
{"formula": "KScIn2Cl6", "space_group": "R-3", "property": "Bader charges", "method": {"name": "r²SCAN+rVV10, with Bader's analysis of the density", "program": "our DFT code", "known_error": "In our tests on over 100 crystals, our DFT code's and VASP's mean charges of an element differed by 0.01 e in the median, and by about 0.3 e at most, in perchlorates, where our DFT code's match a calculation with all the electrons."}, "notes": ["A Bader charge is not an oxidation state: in a salt it's usually smaller, and in an alloy it also counts how the atoms share the space.", "Our own script averages the atoms' charges, and gives any maximum of the density on a bond between two like atoms of a non-metal or metalloid to those atoms.", "The remaining notes are on the crystal's structure and ground state.", "The gap of a halide in r²SCAN+rVV10 is typically 25 to 35% too narrow, by our tests."], "caution": "The crystal's structure or ground state is in some doubt; see the notes after the results.", "values": {"mean_charges_e": {"K": 0.86, "Sc": 2.01, "In": 0.8, "Cl": -0.75}, "mean_basin_volumes_Å3": {"K": 21.3, "Sc": 9.5, "In": 33.9, "Cl": 32.0}}, "structure": {"cell": {"a": 7.92, "c": 16.117}, "sites": [["K", "3a", 0, 0, 0], ["Sc", "3b", 0, 0, 0.5], ["In", "6c", 0, 0, 0.2641], ["Cl", "18f", 0.0423, 0.2711, 0.5913]], "relaxed_in": "r²SCAN+rVV10", "starting_structure": "a calculated one from the Alexandria database"}, "ground_state": {"method": "r²SCAN+rVV10", "program": "our DFT code", "energy_above_hull_meV_per_atom": 16, "magnetic_order": "none"}, "notes_on_the_results": {"notes": ["The remaining notes are on the crystal's structure and ground state.", "The crystal's relaxation moved far from the starting structure.", "The crystal's relaxation began in space group R3 with 10 atoms in the primitive cell, and ended within 0.03 Å of the higher symmetry of space group R-3."]}, "run_times": {"this_property": ["Our DFT code, r²SCAN+rVV10 single point with Bader charges (10 atoms, 162 k-points): 22 s on 4 vCPUs (AMD EPYC)."]}}